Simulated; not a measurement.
{"formula": "Sn3S4", "space_group": "C2/m", "property": "Seebeck coefficient against doping and temperature", "of": {"carriers": "holes"}, "method": {"name": "Boltzmann equation at a constant relaxation time, on HSE06's bands with spin–orbit coupling, as our own script fitted them to its levels and r²SCAN's", "program": "The DFT code and BoltzTraP2 26.3.1", "known_error": "In our tests on 16 doped crystals with gaps under 1 eV in r²SCAN, it missed 66 measured coefficients by 20 μV/K in the median, and nine in ten by under 70."}, "notes": ["BoltzTraP2 interpolated the bands from 542 k-points that symmetry leaves distinct, and misses further points near the edges by about 1 meV.", "Each mass is that of one parabolic band with as many holes and the same conductivity or Seebeck coefficient. Those are of the holes alone, and count the undoped crystal's own among them.", "The values without an axis are for grains of all orientations side by side. In so low a symmetry the axes are the conductivity's principal ones, which are found anew at each doping and temperature.", "While one sign of carrier conducts, the coefficient depends on how the relaxation time changes with energy, and not on its length. The second set of values has scattering in proportion to the density of states, which in doped crystals missed measurements by more, nearly always falling short, and sometimes had the wrong sign.", "Doping only moves the Fermi level in the static crystal's bands, which is crude at 10²¹ per cm³. Phonon drag and polarons are left out, and whether the crystal can be so doped or so heated isn't calculated."], "caution": "Some of these results are doubtful; see the notes after them.", "values": {"net_doping_per_cm3": [1e+18, 1e+19, 1e+20, 1e+21], "seebeck_coefficient_microvolt_per_K": {"300 K": [406, 218, 86, 49], "600 K": [531, 339, 178, 86], "900 K": [263, 423, 250, 119]}, "seebeck_coefficient_with_scattering_by_density_of_states_microvolt_per_K": {"300 K": [343, 156, 28, 16], "600 K": [438, 246, 76, 7], "900 K": [-76, 297, 131, 21]}, "seebeck_coefficient_by_axis_microvolt_per_K": {"best conducting": {"300 K": [399, 210, 72, 61], "600 K": [505, 312, 144, 103], "900 K": [201, 380, 206, 135]}, "second": {"300 K": [428, 241, 112, 37], "600 K": [581, 388, 224, 58], "900 K": [354, 474, 294, 78]}, "third": {"300 K": [421, 233, 105, 48], "600 K": [574, 382, 220, 104], "900 K": [329, 477, 299, 157]}}, "conductivity_over_relaxation_time_1e18_per_ohm_m_s": {"300 K": [0.073, 0.7, 5.6, 34], "600 K": [0.057, 0.56, 4.9, 31], "900 K": [0.073, 0.44, 4.0, 28]}, "conductivity_over_relaxation_time_by_axis_1e18_per_ohm_m_s": {"best conducting": {"300 K": [0.16, 1.5, 11, 44], "600 K": [0.11, 1.1, 8.4, 41], "900 K": [0.12, 0.72, 6.1, 37]}, "second": {"300 K": [0.04, 0.4, 4.1, 41], "600 K": [0.041, 0.41, 4.2, 36], "900 K": [0.063, 0.41, 4.0, 31]}, "third": {"300 K": [0.021, 0.21, 2.0, 17], "600 K": [0.02, 0.2, 2.0, 17], "900 K": [0.031, 0.2, 1.9, 17]}}, "undoped_seebeck_coefficient_microvolt_per_K": {"600 K": -249, "900 K": -193}, "undoped_seebeck_coefficient_with_scattering_by_density_of_states_microvolt_per_K": {"600 K": -489, "900 K": -362}, "undoped_seebeck_coefficient_by_axis_microvolt_per_K": {"best conducting": {"600 K": -274, "900 K": -227}, "second": {"600 K": -221, "900 K": -121}, "third": {"600 K": -140, "900 K": -182}}, "undoped_conductivity_over_relaxation_time_1e18_per_ohm_m_s": {"600 K": 0.0035, "900 K": 0.07}, "undoped_conductivity_over_relaxation_time_by_axis_1e18_per_ohm_m_s": {"best conducting": {"600 K": 0.007, "900 K": 0.13}, "second": {"600 K": 0.0024, "900 K": 0.055}, "third": {"600 K": 0.00099, "900 K": 0.027}}, "undoped_carriers_of_each_sign_per_cm3": {"600 K": 1.9e+16, "900 K": 4.9e+17}, "fermi_level_below_the_valence_band_top_eV": {"300 K": [-0.06, 0.01, 0.12, 0.32], "600 K": [-0.19, -0.06, 0.08, 0.3], "900 K": [-0.34, -0.17, 0.02, 0.27]}, "conductivity_mass_in_electron_masses": {"300 K": [0.38, 0.4, 0.5, 0.83], "600 K": [0.49, 0.5, 0.58, 0.9], "900 K": [0.64, 0.65, 0.7, 0.99]}, "seebeck_mass_in_electron_masses": {"300 K": [0.51, 0.52, 0.65, 1.7], "600 K": [0.68, 0.69, 0.85, 1.5], "900 K": [0.93, 0.95, 1.1, 1.5]}, "highest_power_factor_over_relaxation_time_1e10_W_per_m_K2_s": {"300 K": 9.6, "600 K": 24, "900 K": 41}, "doping_at_that_power_factor_per_cm3": {"300 K": 7e+20, "600 K": 7e+20, "900 K": 8e+20}, "seebeck_coefficient_at_that_power_factor_microvolt_per_K": {"300 K": 62, "600 K": 102, "900 K": 131}, "with_a_coefficient_of_at_least_100_microvolt_per_K": {"highest_power_factor_over_relaxation_time_1e10_W_per_m_K2_s": {"300 K": 4.1}, "doping_at_that_power_factor_per_cm3": {"300 K": 7e+19}, "seebeck_coefficient_at_that_power_factor_microvolt_per_K": {"300 K": 101}}, "gap_of_these_bands_eV": 0.73}, "structure": {"cell": {"a": 15.052, "b": 3.766, "c": 6.293, "beta": 108.37}, "sites": [["Sn", "2a", 0, 0, 0], ["Sn", "4i", 0.2588, 0, 0.2745], ["S", "4i", 0.1462, 0, 0.8425], ["S", "4i", 0.4189, 0, 0.7339]], "relaxed_in": "r²SCAN+rVV10", "starting_structure": "a calculated one from the Alexandria database"}, "ground_state": {"method": "r²SCAN+rVV10", "program": "dft", "energy_above_hull_meV_per_atom": 90, "magnetic_order": "none"}, "notes_on_the_results": {"notes": ["The bands are r²SCAN's, corrected by a fit to HSE06's own levels at 58 k-points. Near the edges the fit misses a point that is left out of it by about 4 meV, on average.", "The bands have a gap of 0.73 eV, against a gap of 0.47 eV in r²SCAN with spin–orbit coupling.", "Within 0.3 eV of their top, the valence bands have maxima at the zone-boundary point k = (1, 0, −0.5) (one valley) and at a point near k = (0.75, 0, −0.05) (2 valleys, 0.25 eV lower). Here k is in the reciprocal axes of the conventional cell. Valleys with a barrier of under 15 meV between them count as one.", "The undoped crystal's own electrons and holes change the coefficient by 10 μV/K or more up to 10¹⁸ per cm³ at 900 K, and the second set's often at heavier doping and lower temperature too. Those values hang on the gap, and on giving electrons and holes the same relaxation time.", "The undoped values hang on the gap, and the coefficient above all on the assumption that electrons and holes have the same relaxation time. At 600 K they hold only for a perfect crystal, since a real one's defects can outnumber so few carriers. At 300 K the gap is too wide for the sums to give them.", "The highest power factor is sought among the dopings of 10¹⁷ to 10²¹ per cm³ that give the coefficient the carriers' own sign, and leave the Fermi level within 0.5 eV of the gap. At 300 K its coefficient is under 100 μV/K in size, so the carriers' own conduction of heat would leave a poor thermoelectric.", "The remaining notes are on the crystal's structure and ground state.", "In r²SCAN+rVV10, a gap as narrow as this crystal's is often half the real one, or less."]}, "run_times": {"this_property": ["r²SCAN single point, 2 runs (7 atoms): 5 s (60 k-points) and 8 s (225 k-points) on 4 vCPUs (AMD EPYC).", "r²SCAN single point with band energies (7 atoms, 135 k-points, bands at 226 k-points): 9 s on 16 vCPUs (AMD EPYC).", "r²SCAN single point with band energies (7 atoms, 135 k-points, bands at 22 k-points): 7 s on 4 vCPUs (AMD EPYC).", "r²SCAN+SOC single point with band energies, 8 runs (7 atoms, 135 k-points): from 6 s (bands at 13 k-points) to 16 s (bands at 163 k-points) on 16 vCPUs, summing to 82 s.", "Gaussian-process model of a hybrid's correction to the bands, 3 runs: 3 to 4 s each on 4 vCPUs (Intel Xeon), summing to 10 s.", "HSE06+SOC single point with band energies, 2 runs (7 atoms, 36 k-points, light settings): 52 s (bands at 20 k-points) and 92 s (bands at 25 k-points) on 16 vCPUs.", "BoltzTraP2, band interpolation and Boltzmann transport (7 atoms, 4 bands, 542 irreducible k-points): 51 s on 4 vCPUs (Intel Xeon).", "BoltzTraP2, band interpolation and search for valleys (7 atoms, 4 bands, 542 irreducible k-points): 43 s on 4 vCPUs (Intel Xeon).", "Together these used 71 vCPU-minutes."]}}